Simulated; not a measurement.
{"formula": "YbAs", "space_group": "Fm-3m", "property": "the elastic constants, and the bulk, shear and Young's moduli", "method": {"name": "small strains, starting from the crystal as relaxed in PBE+D3", "program": "our DFT code", "run_in": "PBE+D3", "as_run": ["Our DFT code strained the relaxed crystal, in PBE+D3."], "in_general": "The cell is strained slightly along each independent direction, its atoms are relaxed, and the elastic constants are read from the stresses, in the ground state's own method and magnetic order. The moduli are Hill's means for a dense polycrystal at 0 K. They say how a perfect crystal gives at first, and nothing of when it yields or breaks. Our DFT code, VASP or ABINIT gives the forces and stresses, and our own scripts fit the constants to them. Outside our DFT code they also relax the atoms, and they correct VASP's stress for its cutoff."}, "notes": ["Our DFT code strained the relaxed crystal, in PBE+D3."], "caution": "Some of these results are doubtful; see the notes after them.", "structure": {"cell": {"a": 5.713}, "sites": [["Yb", "4a", 0, 0, 0], ["As", "4b", 0.5, 0.5, 0.5]], "relaxed_in": "PBE+D3", "starting_structure": "a measured one from the Crystallography Open Database"}, "values": {"bulk_modulus_in_GPa": 64, "shear_modulus_in_GPa": 33, "Young's_modulus_in_GPa": 84}, "notes_on_the_results": {"notes": ["Elastic constants in GPa (atoms relaxed under strains of about 2%): C₁₁ = 169, C₁₂ = 12.0, C₄₄ = 16.7.", "A polycrystal, by Hill's mean: bulk modulus 64.4 GPa, shear modulus 32.9 GPa, Young's modulus 84.4 GPa, Poisson's ratio 0.28. The crystal is so anisotropic that the mean is only a rough guide, since Reuss's and Voigt's bounds put the shear modulus between 24.4 and 41.5 GPa."]}, "run_times": {"this_calculation": ["Our DFT code, PBE+D3 relaxation in a fixed cell for the elastic constants, 2 runs (2 atoms, 20×20×20 k-mesh, 1 step): 13 to 23 s each on 16 vCPUs."]}}